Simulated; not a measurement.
{"formula": "LiF", "space_group": "Fm-3m", "property": "a first look at the mean thermal expansion and, from orthorhombic up, each axis's", "method": {"name": "quasi-harmonic phonons in a learned potential, starting from the crystal as relaxed in r²SCAN", "program": "the learned potential PET-OMAD", "settings": {"potential": "PET-OMAD"}, "run_in": "PET-OMAD", "by_quantity": ["Grüneisen parameter, linear thermal expansion: PET-OMAD, quasi-harmonic to first order, on a structure that the potential relaxed and DFT didn't, at 300 K", "heat capacity: PET-OMAD, quasi-harmonic to first order, at constant pressure, on a structure that the potential relaxed and DFT didn't, at 300 K"], "in_general": "The potential, not DFT, relaxes the crystal, whose phonons are calculated with it pulled and pushed. Grüneisen's relation gives the expansion, at the volume of 0 K. A potential's phonons can change erratically with strain. Which axis expands most is often wrong. The potential gives the forces and stresses. Our own scripts relax the crystal and take its compliance and force constants by finite differences, phonopy interpolates those, and the scripts sum over the modes.", "caveats": ["This first-order formula was chosen here over the full quasi-harmonic one because it matched measured expansions better, and this crystal may have been among those compared."]}, "caution": "Some of these results are doubtful; see the notes after them.", "values": {"mean_linear_thermal_expansion_at_300_K_by_a_learned_potential_in_10⁻⁶/K": 55.1, "mean_linear_thermal_expansion_from_300_to_1000_K_by_a_learned_potential_in_10⁻⁶/K": null, "mean_Grüneisen_parameter_at_300_K_by_a_learned_potential": 1.99, "thermal_pressure_coefficient_at_300_K_by_a_learned_potential_in_MPa/K": 8.32, "Reuss_bulk_modulus_at_300_K_by_a_learned_potential_in_GPa": null, "heat_capacity_at_constant_pressure_at_300_K_by_a_learned_potential_in_J/(K·mol_of_atoms)": 22.9, "thermal_expansion_along_a_at_300_K_by_a_learned_potential_in_10⁻⁶/K": 55.1, "thermal_expansion_along_b_at_300_K_by_a_learned_potential_in_10⁻⁶/K": 55.1, "thermal_expansion_along_c_at_300_K_by_a_learned_potential_in_10⁻⁶/K": 55.1}, "structure": {"cell": {"a": 3.99}, "sites": [["Li", "4a", 0, 0, 0], ["F", "4b", 0.5, 0.5, 0.5]], "relaxed_in": "r²SCAN", "starting_structure": "a measured one from the Crystallography Open Database"}, "notes_on_the_results": {"notes": ["Thermal expansion, quasi-harmonic to first order, in the learned potential PET-OMAD, which learned PBEsol. The potential itself relaxed the crystal, to 8.01 Å³ per atom, and every value here is for that structure, which DFT didn't relax. The phonons are on a dense mesh, with the crystal pulled and pushed a little. It leaves out electrons, spins, defects, melting and other changes of phase, and any anharmonicity beyond the modes' shift with strain.", "At 300 K the mean linear coefficient is 55.1 × 10⁻⁶/K. The mean coefficient is 21.0 at 100 K, 45.9 at 200 K and 59.0 at 400 K. By 500 K its mean length has changed by over 1.7%, beyond which this first-order theory isn't trusted. At face value, and if the crystal stays solid, it gives an average of 61.7 from 300 to 1000 K, which isn't counted as a result. The modes and the stiffness are kept as at 0 K, so a real crystal's coefficient usually rises further when hot.", "At 300 K the coefficient is the mean Grüneisen parameter, 1.99, times the heat capacity, 4.18 J/(K cm³), over three times the bulk modulus, 50.3 GPa by Reuss's bound, all at the volume that zero-point motion gives at 0 K. The first two multiply to the thermal pressure coefficient, by which the pressure rises at fixed volume: 8.32 MPa/K.", "The lowest third of the modes, at 200 cm⁻¹ on average and with 77% of their kinetic energy on F, have a Grüneisen parameter of 1.75, and add 17.9 × 10⁻⁶/K to the mean coefficient. For the middle third (280 cm⁻¹, 57% on Li) those are 2.48 and 23.6, and for the highest (419 cm⁻¹, 70% on Li) 1.71 and 13.6.", "Zero-point motion changes the static crystal's volume by +3.35%, and warming to 300 K by a further +2.82%. The bulk modulus, 73.8 GPa in the static crystal, changes far more steeply with that than a crystal's usually does. So the 30.8 GPa that it comes to when warm isn't counted as a result, and the coefficients, which are divided by it, are less sure. The heat capacity at 300 K is 20.8 J/(K·mol of atoms) at constant volume, and 22.9 at constant pressure."]}, "run_times": {"this_calculation": ["The learned potential PET-OMAD, relaxation (2 atoms): 12 s on 4 vCPUs (AMD EPYC).", "The learned potential PET-OMAD, relaxation, and quasi-harmonic phonons in supercells (2-atom unit cell): 21 s on 4 vCPUs (Intel Xeon).", "Together these used 2.2 vCPU-minutes."]}}